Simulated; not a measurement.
{"material": "amorphous SiO₂/largely crystalline HfO₂ with an oxide layer of 50% Be and 50% V", "family": "dipole layers between amorphous silica and largely crystalline hafnia", "design": {"dopant": "V", "codopant": "Be", "share": 50}, "added_cations_1e14_per_cm2": {"Be": 3.63, "V": 3.63}, "method": "Learned potentials made this structure. NEP89 quenched the two films, and PET-MAD relaxed them, and then, with every mass set to 25 u, melted the middle of the stack at 5000 K, held it at 3200 K for 4.5 ps, cooled it to 1400 K in 9 ps and then to 100 K, and relaxed it. r²SCAN at 500 eV (PAW, Γ point, dipole correction) then relaxed it for up to 12 steps, towards 0.12 eV/Å. Atoms tagged 0 stayed where the potentials put them, and those tagged 2 moved as one body. The undoped stacks' and crystalline oxides' values were calculated beforehand in the DFT code, with the same PAW files. A threshold shift is the vacuum step of a blank, which is the same stack with a layer of HfO₂, less this stack's.", "check_against_measurements": "This method missed its check: for six elements, differences between mean shifts were 0.32 V off, where 0.25 was allowed and predicting no change gives 0.44. That supports a large change's direction, and not its size. The other quantities are unchecked. No measured shift was compared for Be. No measured shift was compared for V.", "limits": "There is no silicon channel, gate metal or fixed charge, and the layer was put at the interface by hand. The potentials have no explicit long-range electrostatics. PET-MAD's energies favour large dipoles more than r²SCAN's do, so it probably exaggerates differences between layers. The slab's free faces can set its gap. The melt's height is fixed by an assumed volume for each oxide, which the added thickness mostly repeats.", "note": "This is one small glass. Its step scatters from glass to glass by 0.6 to 1.2 V, depending on the layer, so only the mean of many is a prediction. A state's shares are as the DFT code divides it among the atoms, and another division would give other shares.", "zero_of_the_shifts": "The blank only adds HfO₂ to HfO₂, which should shift nothing, yet its vacuum step lies 0.26 ± 0.05 V from that of the stack with no layer, for an unknown cause. So the zero of these shifts is unsure by about that much, and those from the blank were mostly more negative than the measured ones.", "threshold_shift_of_all_cells_V": {"mean": 0.004, "standard_error": 0.084, "cells": 123, "mean_from_the_stack_with_no_layer": 0.261}, "r2SCAN": {"vacuum_step_hafnia_less_silica_eV": -1.664, "slab_gap_eV": 2.392, "highest_filled_state_shares": {"O": 0.94, "Si": 0.0, "Hf": 0.05, "Be": 0.0, "V": 0.0}, "lowest_empty_state_shares": {"O": 0.26, "Si": 0.0, "Hf": 0.04, "Be": 0.0, "V": 0.7}, "threshold_shift_V": -0.259, "largest_force_left_eV_per_angstrom": 0.074, "dopants": {"Be": {"effective_coordination_number": 2.89, "oxygen_bond_angstrom": 1.545, "share_of_its_oxygens_on_Si": 0.64, "share_of_its_oxygens_on_Hf": 0.09}, "V": {"effective_coordination_number": 3.87, "oxygen_bond_angstrom": 1.726, "share_of_its_oxygens_on_Si": 0.06, "share_of_its_oxygens_on_Hf": 0.75}}, "Si_O_Si_bridges": 43, "oxygens_on_one_Si": 10, "O_O_bonds": 0}, "structure_from_the_learned_potentials": {"cell_angstrom": [10.5, 10.5, 29.0], "elements": "O O O O O Si O Si O O O O Si O Si O Si O Si O O O O Si O Si Si Si O Si O O O Si O Si Si O Si Si O O Si O O Si O Si O O O O O O O Si Si O O O O Si O O O O O O Si O O Si O O O O Hf O Hf Hf Hf Hf O O O O O O O Hf O O O O O O Hf O Hf Hf O O O O O O Hf O O O O Hf O Hf O O O Hf O Hf O O O O Hf O O O O O Hf Hf Hf O O Hf Hf O O Hf O Hf Hf Hf Be O O O Be O O O V O Be O V O V O V Be O O O O", "tags": "1110100010101001100111111110100100011111110100100011001110100000010000101121112222212122212111212212111121221121212122222211221222121111121121121111111111111111111111", "positions_angstrom": [[4.954, 0.808, 10.766], [2.284, 7.893, 10.108], [4.771, 7.876, 12.328], [7.817, 4.798, 8.118], [8.046, 2.772, 13.448], [1.522, 1.25, 6.367], [5.402, 3.393, 7.861], [4.64, 0.647, 6.498], [5.766, 1.669, 12.987], [2.52, 8.545, 5.547], [4.256, 4.615, 9.916], [1.077, 5.396, 6.848], [4.794, 10.383, 9.477], [9.558, 6.74, 8.079], [8.636, 4.002, 6.962], [9.677, 1.11, 9.699], [1.439, 8.146, 11.498], [3.071, 0.876, 6.253], [10.462, 2.067, 8.72], [4.096, 5.361, 12.472], [7.278, 8.492, 11.901], [7.618, 7.021, 9.691], [3.37, 0.643, 13.035], [6.949, 2.571, 12.305], [10.35, 3.013, 12.134], [7.176, 8.513, 10.232], [2.028, 10.368, 13.492], [1.106, 8.886, 6.264], [6.175, 3.912, 11.714], [4.436, 5.568, 5.866], [0.708, 10.421, 5.804], [0.754, 3.121, 9.684], [4.964, 9.688, 5.864], [10.241, 6.297, 6.66], [1.336, 2.779, 5.761], [3.712, 8.434, 15.418], [4.584, 4.212, 11.459], [7.561, 1.823, 10.976], [4.403, 1.446, 12.144], [8.583, 0.571, 10.764], [2.176, 7.235, 12.619], [9.458, 5.133, 10.292], [2.011, 4.146, 6.394], [8.112, 9.778, 9.887], [1.316, 8.785, 7.891], [4.153, 4.334, 8.346], [1.115, 5.231, 11.339], [5.995, 3.208, 6.336], [0.04, 7.7, 5.882], [4.352, 5.691, 7.487], [5.382, 1.757, 16.074], [2.612, 9.343, 14.66], [7.597, 3.036, 6.231], [9.241, 5.176, 5.992], [3.187, 10.138, 9.448], [0.277, 3.96, 10.937], [3.69, 6.855, 12.885], [9.753, 3.099, 7.703], [3.756, 6.933, 14.584], [5.626, 4.54, 5.472], [3.855, 8.33, 7.786], [4.02, 8.399, 6.156], [4.667, 7.1, 5.42], [5.421, 1.825, 5.732], [1.115, 1.322, 7.912], [5.714, 9.031, 9.685], [2.792, 3.655, 7.747], [5.012, 0.698, 8.082], [2.661, 8.774, 8.808], [3.067, 4.83, 5.352], [3.729, 2.88, 11.792], [8.626, 5.834, 9.047], [2.546, 2.101, 16.264], [5.768, 3.023, 19.691], [2.245, 2.042, 23.647], [9.714, 6.402, 15.923], [3.996, 9.639, 19.546], [4.388, 3.262, 17.755], [7.495, 8.44, 23.22], [2.244, 5.854, 22.125], [0.495, 8.441, 23.223], [0.495, 3.19, 23.222], [7.495, 6.967, 21.832], [9.305, 0.145, 20.005], [0.494, 9.692, 21.638], [2.472, 8.334, 19.562], [0.496, 1.718, 21.832], [5.746, 7.295, 23.646], [0.495, 4.441, 21.639], [5.887, 6.7, 18.116], [9.243, 9.734, 23.593], [7.835, 9.185, 14.45], [2.177, 5.544, 19.887], [6.684, 7.016, 14.009], [9.244, 2.042, 23.646], [10.495, 2.262, 18.061], [3.996, 8.44, 23.223], [7.494, 1.717, 21.832], [5.777, 1.647, 18.187], [5.744, 5.853, 22.124], [9.099, 3.01, 20.021], [2.185, 3.045, 19.313], [5.758, 5.587, 20.008], [7.485, 5.488, 18.096], [2.244, 7.293, 23.648], [5.707, 8.475, 19.108], [5.744, 0.604, 22.122], [9.245, 7.293, 23.648], [5.793, 0.378, 19.964], [4.062, 5.789, 18.183], [3.993, 4.44, 21.641], [0.417, 9.28, 19.489], [7.494, 9.691, 21.636], [2.323, 6.86, 18.162], [3.993, 9.69, 21.639], [3.973, 0.562, 18.127], [2.242, 9.735, 23.596], [2.244, 0.605, 22.123], [0.495, 6.968, 21.833], [9.245, 0.605, 22.121], [5.744, 2.044, 23.647], [5.744, 4.485, 23.598], [4.243, 4.273, 15.183], [9.088, 1.579, 15.91], [7.494, 3.189, 23.223], [3.995, 1.718, 21.833], [8.894, 8.225, 19.345], [3.994, 6.966, 21.836], [7.492, 4.44, 21.639], [2.242, 4.484, 23.599], [7.511, 4.141, 19.611], [9.245, 5.854, 22.123], [7.56, 9.667, 19.544], [7.568, 0.422, 17.94], [9.304, 5.585, 19.942], [1.958, 1.352, 18.114], [3.936, 4.299, 19.535], [9.244, 4.483, 23.596], [2.193, 0.331, 19.995], [9.918, 2.24, 13.899], [5.745, 9.735, 23.595], [0.262, 3.934, 19.596], [9.136, 6.7, 18.003], [3.995, 3.189, 23.223], [10.496, 6.206, 11.026], [1.841, 5.765, 16.368], [0.744, 10.305, 17.881], [1.484, 9.625, 12.149], [6.202, 7.741, 12.712], [0.864, 0.846, 14.015], [5.619, 6.465, 16.196], [8.949, 0.103, 12.285], [6.822, 8.097, 15.306], [7.561, 7.849, 16.989], [4.61, 5.768, 15.332], [10.428, 7.661, 11.263], [8.892, 1.713, 17.519], [3.344, 8.187, 16.969], [0.296, 5.138, 16.089], [10.344, 4.85, 17.782], [4.093, 2.846, 16.093], [8.159, 9.44, 12.903], [5.265, 8.992, 15.351], [0.46, 7.565, 18.23], [7.632, 2.879, 17.777], [0.088, 3.827, 14.987]]}, "structure_after_r2SCAN": {"cell_angstrom": [10.5, 10.5, 29.0], "elements": "O O O O O Si O Si O O O O Si O Si O Si O Si O O O O Si O Si Si Si O Si O O O Si O Si Si O Si Si O O Si O O Si O Si O O O O O O O Si Si O O O O Si O O O O O O Si O O Si O O O O Hf O Hf Hf Hf Hf O O O O O O O Hf O O O O O O Hf O Hf Hf O O O O O O Hf O O O O Hf O Hf O O O Hf O Hf O O O O Hf O O O O O Hf Hf Hf O O Hf Hf O O Hf O Hf Hf Hf Be O O O Be O O O V O Be O V O V O V Be O O O O", "tags": "1110100010101001100111111110100100011111110100100011001110100000010000101121112222212122212111212212111121221121212122222211221222121111121121121111111111111111111111", "positions_angstrom": [[5.024, 0.619, 10.803], [2.28, 7.827, 10.055], [4.728, 7.685, 12.174], [7.817, 4.798, 8.118], [7.978, 2.732, 13.429], [1.522, 1.25, 6.367], [5.402, 3.393, 7.861], [4.64, 0.647, 6.498], [5.708, 1.645, 12.964], [2.52, 8.545, 5.547], [4.223, 4.619, 9.906], [1.077, 5.396, 6.848], [4.806, 10.327, 9.438], [9.558, 6.74, 8.079], [8.636, 4.002, 6.962], [9.656, 1.106, 9.675], [1.415, 8.054, 11.424], [3.071, 0.876, 6.253], [10.462, 2.067, 8.72], [3.96, 5.19, 12.435], [7.209, 8.497, 11.835], [7.623, 7.008, 9.685], [3.349, 0.57, 13.022], [6.891, 2.544, 12.289], [10.181, 2.708, 11.967], [7.173, 8.505, 10.172], [2.035, 10.219, 13.434], [1.106, 8.886, 6.264], [6.117, 3.869, 11.687], [4.436, 5.568, 5.866], [0.708, 10.421, 5.804], [0.74, 3.151, 9.671], [4.964, 9.688, 5.864], [10.241, 6.297, 6.66], [1.336, 2.779, 5.761], [3.717, 8.222, 15.305], [4.527, 4.103, 11.407], [7.512, 1.801, 10.952], [4.385, 1.332, 12.096], [8.56, 0.582, 10.739], [2.121, 7.127, 12.541], [9.404, 5.083, 10.302], [2.011, 4.146, 6.394], [8.121, 9.771, 9.877], [1.316, 8.785, 7.891], [4.153, 4.334, 8.346], [0.88, 5.061, 11.655], [5.995, 3.208, 6.336], [0.04, 7.7, 5.882], [4.352, 5.691, 7.487], [5.332, 1.368, 15.727], [2.638, 9.17, 14.568], [7.597, 3.036, 6.231], [9.241, 5.176, 5.992], [3.191, 10.127, 9.454], [0.146, 3.847, 10.969], [3.627, 6.712, 12.773], [9.753, 3.099, 7.703], [3.72, 6.752, 14.455], [5.626, 4.54, 5.472], [3.855, 8.33, 7.786], [4.02, 8.399, 6.156], [4.667, 7.1, 5.42], [5.421, 1.825, 5.732], [1.115, 1.322, 7.912], [5.735, 8.976, 9.56], [2.792, 3.655, 7.747], [5.012, 0.698, 8.082], [2.661, 8.774, 8.808], [3.067, 4.83, 5.352], [3.708, 2.728, 11.624], [8.626, 5.834, 9.047], [2.515, 1.816, 15.905], [5.673, 2.62, 19.346], [2.134, 1.649, 23.243], [9.547, 6.048, 15.592], [3.878, 9.214, 19.104], [4.364, 2.906, 17.38], [7.384, 8.047, 22.816], [2.132, 5.46, 21.721], [0.384, 8.048, 22.819], [0.384, 2.796, 22.818], [7.384, 6.574, 21.428], [9.187, -0.187, 19.564], [0.383, 9.298, 21.234], [2.326, 7.931, 19.27], [0.384, 1.325, 21.428], [5.635, 6.902, 23.242], [0.384, 4.048, 21.236], [5.786, 6.311, 17.81], [9.132, 9.341, 23.19], [7.809, 9.042, 14.362], [2.05, 5.152, 19.496], [6.709, 6.849, 13.785], [9.133, 1.649, 23.242], [10.452, 1.932, 17.705], [3.884, 8.046, 22.819], [7.383, 1.324, 21.428], [5.685, 1.247, 17.822], [5.633, 5.46, 21.72], [9.009, 2.621, 19.611], [2.131, 2.663, 18.933], [5.646, 5.174, 19.618], [7.406, 5.126, 17.74], [2.133, 6.9, 23.244], [5.618, 8.061, 18.818], [5.633, 0.211, 21.718], [9.134, 6.9, 23.244], [5.673, -0.032, 19.564], [3.948, 5.41, 17.8], [3.882, 4.046, 21.237], [0.334, 8.944, 19.089], [7.383, 9.297, 21.232], [2.194, 6.477, 17.852], [3.882, 9.296, 21.235], [3.875, 0.189, 17.738], [2.131, 9.342, 23.192], [2.133, 0.211, 21.719], [0.384, 6.575, 21.429], [9.134, 0.212, 21.717], [5.634, 1.651, 23.243], [5.633, 4.092, 23.194], [4.258, 3.985, 14.892], [9.007, 1.166, 15.676], [7.384, 2.796, 22.819], [3.884, 1.324, 21.429], [8.853, 7.835, 19.09], [3.883, 6.573, 21.432], [7.381, 4.047, 21.235], [2.131, 4.091, 23.195], [7.416, 3.738, 19.219], [9.134, 5.461, 21.72], [7.456, 9.238, 19.144], [7.448, 0.033, 17.578], [9.219, 5.186, 19.562], [1.878, 0.993, 17.707], [3.857, 3.896, 19.139], [9.133, 4.09, 23.192], [2.078, -0.054, 19.578], [9.794, 1.904, 13.723], [5.634, 9.342, 23.192], [0.196, 3.544, 19.209], [9.069, 6.342, 17.709], [3.884, 2.796, 22.82], [10.37, 6.095, 11.196], [1.759, 5.576, 15.953], [0.637, 9.972, 17.468], [1.525, 9.534, 12.049], [6.164, 7.614, 12.555], [0.822, 0.61, 13.964], [5.623, 6.168, 15.888], [8.9, 0.101, 12.289], [6.818, 7.872, 15.131], [7.514, 7.585, 16.802], [4.559, 5.485, 15.081], [10.398, 7.574, 11.224], [8.817, 1.32, 17.282], [3.38, 7.933, 16.868], [0.233, 4.872, 15.732], [10.376, 4.558, 17.441], [4.08, 2.502, 15.71], [8.093, 9.382, 12.849], [5.267, 8.764, 15.215], [0.367, 7.275, 17.812], [7.541, 2.49, 17.419], [0.067, 3.491, 14.736]]}, "run_times": ["melt and quench of 2 cells with the learned potential PET-MAD, 64 runs (166 atoms): 1,975 to 5,824 s each on 4 vCPUs (AMD EPYC, Intel Xeon).", "r²SCAN relaxation, 127 runs (166 atoms): 112 to 1,187 s each on 16 vCPUs (AMD EPYC, Intel Xeon).", "HSE06 single point, 4 runs (166 atoms): 580 to 856 s each on 16 vCPUs (AMD EPYC, Intel Xeon)."]}